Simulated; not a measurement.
{"formula": "Hf2Cu2Zn15", "space_group": "R-3m", "property": "relaxed structure and formation energy", "method": {"name": "r²SCAN", "program": "dft", "known_error": "On alloys and other crystals with few anions or none in our tests, it missed measured formation enthalpies by 0.05 eV per atom and volumes by 1.5% on average. Its competing phases and elements may have used any of our builds. Put on one zero, their energies agreed within 0.13 meV per atom in nine of ten, but about one magnetic run in fifty ended in another state."}, "notes": ["A learned potential took the relaxation's first steps, and DFT finished it. No distortion of lower symmetry was looked for, except any that an order of spins or orbitals brings, so the crystal may be unstable against one.", "The values with spin–orbit coupling rest on a further run, with no atom moved. All the others leave it out.", "The hull is built from a list of measured and predicted phases of these elements, in the same method. Most of those were relaxed by a learned potential and then loosely by DFT, which in a few left the potential's cell as it was.", "In our tests the cohesive energies of 22 transition metals missed by 0.4 eV per atom on average, and a compound carries its elements' errors in proportion.", "The states at the Fermi level are averaged over about 0.1 eV.", "A label such as Zn1 counts that element's sites, in the structure's order.", "The formation energy is relative to hcp Hf, fcc Cu and hcp Zn.", "Our list of phases has no other structure of this formula, so none was compared."], "values": {"formation_energy_eV_per_atom": -0.13, "energy_above_hull_meV_per_atom": 33, "cohesive_energy_eV_per_atom": 2.37, "band_gap_eV": 0.0, "states_at_fermi_level_per_eV_per_atom": 0.25, "unenhanced_sommerfeld_coefficient_mJ_per_K2_per_mol_of_atoms": 0.58, "density_g_per_cm3": 8.96, "volume_Å3_per_atom": 14.29, "magnetic_order": "none", "formation_energy_with_spin_orbit_eV_per_atom": -0.129, "band_gap_with_spin_orbit_eV": 0.0, "states_at_fermi_level_with_spin_orbit_per_eV_per_atom": 0.25, "dimensions_of_bonding": 3, "is_polar": false, "nearest_neighbours_Å": {"Zn–Zn": 2.45, "Cu–Cu": 2.61, "Hf–Cu": 2.93}, "neighbours": {"Hf": "1 Cu at 2.93 Å and 18 Zn at 3.04 to 3.37 Å", "Cu": "1 Cu at 2.61 Å, 12 Zn (3 at 2.61, 3 at 2.75 and 6 at 2.86 Å) and 1 Hf at 2.93 Å", "Zn1": "8 Zn (4 at 2.49 and 4 at 2.52 Å), 2 Cu at 2.61 Å and 2 Hf at 3.26 Å [icosahedron]", "Zn2": "8 Zn at 2.49 to 2.68 Å, 2 Cu at 2.86 Å and 2 Hf at 3.04 Å [distorted icosahedron]", "Zn3": "8 Zn at 2.45 to 2.68 Å, 1 Cu at 2.75 Å and 3 Hf (1 at 3.08, 1 at 3.18 and 1 at 3.37 Å)"}, "lowest_mixture_of_other_formulas": [{"formula": "Hf5Zn39", "space_group": "C2/m", "share_of_atoms": 0.483, "formation_energy_eV_per_atom": -0.155, "structure_is_by_analogy": true}, {"formula": "Cu5Zn8", "space_group": "I-43m", "share_of_atoms": 0.274, "formation_energy_eV_per_atom": -0.126, "structure_is_from": "the Materials Project"}, {"formula": "Hf6Zn23", "space_group": "Fm-3m", "share_of_atoms": 0.244, "formation_energy_eV_per_atom": -0.219, "structure_is_from": "Alexandria"}], "energy_above_that_mixture_meV_per_atom": 33}, "structure": {"cell": {"a": 8.598, "c": 12.724}, "sites": [["Hf", "6c", 0, 0, 0.3327], ["Cu", "6c", 0, 0, 0.1024], ["Zn", "9d", 0.5, 0, 0.5], ["Zn", "18f", 0.2961, 0, 0], ["Zn", "18h", 0.1622, 0.8378, 0.4832]], "relaxed_in": "r²SCAN", "before_relaxation": {"source": "a calculated one from the Alexandria database", "space_group": "R-3m", "cell": {"a": 8.715, "c": 12.944}, "sites": [["Hf", "6c", 0, 0, 0.3313], ["Cu", "6c", 0, 0, 0.1038], ["Zn", "9d", 0.5, 0, 0.5], ["Zn", "18f", 0.2961, 0, 0], ["Zn", "18h", 0.1618, 0.8382, 0.4816]]}}, "notes_on_the_results": {"notes": ["No lower state came from starting with parallel or opposed spins.", "Its electrons could fill whole bands, but these overlap the next by at least 0.84 eV."]}, "run_times": {"relaxation_and_ground_state": ["The learned potential PET-MAD, first guess at the structure, which DFT may not use (19 atoms): 18 s on 4 vCPUs (AMD EPYC).", "r²SCAN single point, 7 runs (19 atoms): from 18 s (128 k-points, light settings) to 66 s (112 k-points, spin-polarised, light settings) on 4 vCPUs (Intel Xeon), summing to 3.7 min.", "r²SCAN single point, 5 runs: from 19 s (19 atoms, 400 k-points) to 37 s (38 atoms, 56 k-points, spin-polarised, light settings) on 16 vCPUs (Intel Xeon), summing to 2.3 min.", "r²SCAN relaxation (19 atoms, 175 k-points, 4 steps): 11 s on 16 vCPUs (Intel Xeon).", "r²SCAN single point with band energies, 4 runs (19 atoms, 175 k-points): from 16 s (bands at 31 k-points) to 57 s (bands at 321 k-points) on 16 vCPUs (Intel Xeon), summing to 1.9 min.", "r²SCAN single point with density of states (19 atoms, 80 k-points, 640-point k-mesh for the density of states): 13 s on 16 vCPUs (Intel Xeon).", "r²SCAN+SOC single point with density of states (19 atoms, 80 k-points, 640-point k-mesh for the density of states): 68 s on 16 vCPUs (Intel Xeon).", "Together these used 1.8 vCPU-hours."]}}